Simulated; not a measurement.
{"formula": "KVO2(SeO4)·3H2O", "space_group": "P2_1", "property": "Seebeck coefficient against doping and temperature", "of": {"carriers": "holes"}, "method": {"name": "Boltzmann equation at a constant relaxation time, on r²SCAN's bands with spin–orbit coupling", "program": "The DFT code and BoltzTraP2 26.3.1", "known_error": "In our only tests with gaps over 1 eV in r²SCAN, on three oxides and TiCoSb, whose gaps reach 2.2 eV, it fell short of all 14 measured coefficients, typically by a third. Our checks add no k-points between the lines that a note describes, so a value can occasionally be off by several times what they show, above all where many bands cross near an edge, as in a supercell."}, "notes": ["Each mass is that of one parabolic band with as many holes and the same conductivity or Seebeck coefficient.", "The values without an axis are for grains of all orientations side by side. In so low a symmetry the axes are the conductivity's principal ones, which are found anew at each doping and temperature.", "While one sign of carrier conducts, the coefficient depends on how the relaxation time changes with energy, and not on its length. The second set of values has scattering in proportion to the density of states, which in doped crystals missed measurements by more, nearly always falling short, and sometimes had the wrong sign.", "Doping only moves the Fermi level in the static crystal's bands, which is crude at 10²¹ per cm³. Phonon drag and polarons are left out, and whether the crystal can be so doped or so heated isn't calculated.", "The remaining notes are on the crystal's structure and ground state.", "In a chromate or an alkali metal's vanadate, the gap in r²SCAN can be too wide, as four were by 15 to 23% in our tests."], "caution": "Some of these results are doubtful; see the notes after them.", "structure": {"cell": {"a": 6.36, "b": 9.784, "c": 6.654, "beta": 107.19}, "sites": [["K", "2a", 0.185, 0.0035, 0.1781], ["V", "2a", 0.1196, 0.3487, 0.3868], ["H", "2a", 0.0355, 0.1164, 0.6537], ["H", "2a", 0.1809, 0.6194, 0.2698], ["H", "2a", 0.2673, 0.5573, 0.6938], ["H", "2a", 0.3098, 0.4246, 0.8178], ["H", "2a", 0.3914, 0.6843, 0.0844], ["H", "2a", 0.4785, 0.206, 0.6853], ["Se", "2a", 0.42, 0.8535, 0.7329], ["O", "2a", 0.0451, 0.2967, 0.1462], ["O", "2a", 0.0574, 0.5613, 0.2831], ["O", "2a", 0.1687, 0.8765, 0.5642], ["O", "2a", 0.1893, 0.208, 0.5261], ["O", "2a", 0.2038, 0.4664, 0.6964], ["O", "2a", 0.374, 0.7159, 0.2167], ["O", "2a", 0.4255, 0.4084, 0.415], ["O", "2a", 0.4595, 0.692, 0.7906], ["O", "2a", 0.4589, 0.9501, 0.938]], "relaxed_in": "r²SCAN", "starting_structure": "a calculated one from the Materials Project"}, "values": {"net_doping_per_cm3": [1e+18, 1e+19, 1e+20, 1e+21], "seebeck_coefficient_microvolt_per_K": {"300 K": [781, 582, 384, 179], "600 K": [801, 603, 404, 200], "900 K": [844, 646, 448, 251]}, "seebeck_coefficient_with_scattering_by_density_of_states_microvolt_per_K": {"300 K": [772, 573, 374, 171], "600 K": [817, 618, 420, 221], "900 K": [903, 704, 507, 316]}, "seebeck_coefficient_by_axis_microvolt_per_K": {"best conducting": {"300 K": [775, 577, 378, 172], "600 K": [791, 592, 393, 188], "900 K": [814, 616, 417, 216]}, "second": {"300 K": [784, 585, 386, 183], "600 K": [812, 613, 415, 213], "900 K": [883, 685, 487, 295]}, "third": {"300 K": [800, 602, 403, 196], "600 K": [816, 617, 418, 214], "900 K": [853, 654, 456, 254]}}, "conductivity_over_relaxation_time_1e18_per_ohm_m_s": {"300 K": [0.00058, 0.0058, 0.057, 0.51], "600 K": [0.0003, 0.003, 0.03, 0.27], "900 K": [0.00023, 0.0023, 0.023, 0.21]}, "conductivity_over_relaxation_time_by_axis_1e18_per_ohm_m_s": {"best conducting": {"300 K": [0.00099, 0.0099, 0.098, 0.87], "600 K": [0.00049, 0.0049, 0.049, 0.44], "900 K": [0.00034, 0.0034, 0.033, 0.3]}, "second": {"300 K": [0.00053, 0.0053, 0.052, 0.47], "600 K": [0.00029, 0.0029, 0.029, 0.26], "900 K": [0.00024, 0.0024, 0.024, 0.23]}, "third": {"300 K": [0.00022, 0.0022, 0.022, 0.21], "600 K": [0.00013, 0.0013, 0.013, 0.12], "900 K": [0.0001, 0.001, 0.01, 0.098]}}, "fermi_level_below_the_valence_band_top_eV": {"300 K": [-0.2, -0.15, -0.09, -0.02], "600 K": [-0.44, -0.32, -0.2, -0.08], "900 K": [-0.68, -0.5, -0.32, -0.14]}, "conductivity_mass_in_electron_masses": {"300 K": [48, 49, 49, 55], "600 K": [93, 93, 94, 100], "900 K": [120, 120, 130, 130]}, "seebeck_mass_in_electron_masses": {"300 K": [9.3, 9.3, 9.1, 8.0], "600 K": [5.4, 5.4, 5.4, 4.8], "900 K": [5.0, 5.0, 5.0, 4.9]}, "highest_power_factor_over_relaxation_time_1e10_W_per_m_K2_s": {"300 K": 1.7, "600 K": 1.1, "900 K": 1.3}, "doping_at_that_power_factor_per_cm3": {"300 K": 8e+20, "600 K": 1e+21, "900 K": 1e+21}, "seebeck_coefficient_at_that_power_factor_microvolt_per_K": {"300 K": 204, "600 K": 204, "900 K": 251}, "gap_of_these_bands_eV": 3.24}, "ground_state": {"method": "r²SCAN", "program": "dft", "energy_above_hull_meV_per_atom": 3, "magnetic_order": "none"}, "notes_on_the_results": {"notes": ["The holes are so heavy that they may hop rather than move in bands, which the calculation assumes.", "The bands have a gap of 3.24 eV, against a gap of 3.25 eV without spin–orbit coupling.", "Within 0.3 eV of their top, the valence bands have maxima at the zone-boundary point k = (0.5, 0, 0) (one valley), at Γ (one valley, 0.03 eV lower), at the zone-boundary point k = (0.5, 0, −0.5) (one valley, 0.26 eV lower) and at the zone-boundary point k = (0.5, 0.5, −0.5) (one valley, 0.30 eV lower). Here k is in the reciprocal axes of the conventional cell. Valleys with a barrier of under 15 meV between them count as one. Where two bands cross, the interpolation can make the crossing look like a valley.", "The sums count the calculated bands' states within 1.2 eV of the band edges, with BoltzTraP2's limit on the Fermi function's argument (fd._FD_XMAX) set to 60. For the second set, our script finds the mean squared velocity at each energy in bins of 0.005 meV, on up to eight randomly shifted k-meshes.", "BoltzTraP2 interpolated the bands from 273 k-points that symmetry leaves distinct, and misses further points near the edges by about 1 meV. The crystal's lattice planes lie up to 9.8 Å apart, so each k-point near a band edge was put on a line of 12 across the zone, at right angles to those planes. As a check, the sums were repeated with lines of half as many, and with a Fourier series that is smoother from one line to the next, each time with other random shifts. That changes the given tables of Seebeck coefficients and conductivities by 5% or less, with a coefficient's size taken as at least 86 μV/K and at most 500.", "The highest power factor is sought among the dopings of 10¹⁷ to 10²¹ per cm³ that give the coefficient the carriers' own sign, and leave the Fermi level within 0.5 eV of the gap. At 900 K it is still rising at one of those limits."]}, "run_times": {"this_property": ["r²SCAN+SOC single point with band energies, 2 runs (36 atoms, 24 k-points): 1.7 min (bands at 36 k-points) and 2.6 min (bands at 118 k-points) on 16 vCPUs (Intel Xeon).", "r²SCAN+SOC single point with band energies (36 atoms, 24 k-points, bands at 161 k-points): 5.3 min on 16 vCPUs (Intel Xeon).", "BoltzTraP2, band interpolation and Boltzmann transport, 3 runs (36 atoms, 44 bands): from 21 s (142 irreducible k-points) to 29 s (273 irreducible k-points) on 4 vCPUs (AMD EPYC), summing to 74 s.", "BoltzTraP2, band interpolation and search for valleys (36 atoms, 44 bands, 118 irreducible k-points): 2 s on 4 vCPUs (AMD EPYC).", "Together these used 2.6 vCPU-hours."]}}